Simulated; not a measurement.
{"formula": "Bi2Ge2O7", "space_group": "C2/m", "property": "band gap", "method": {"name": "HSE06, without phonons or spin–orbit coupling, but for the values that name the coupling", "program": "dft", "known_error": "In our tests on 56 compounds of Tl, Pb or Bi, HSE06 without spin–orbit coupling missed the measured gap by 0.5 eV on average, and was usually too wide."}, "notes": ["The change that spin–orbit coupling makes to the gap is from HSE06 made self-consistent with it.", "In our tests on 16 gaps under 4 eV, HSE06 with the coupling was 0.2 eV narrower than measured on average, and it can be 1 eV narrower in an ionic crystal.", "Coordinates of k are in the reciprocal axes of the conventional cell."], "caution": "The crystal's structure or ground state is in some doubt; see the notes after the results.", "structure": {"cell": {"a": 7.323, "b": 9.107, "c": 4.934, "beta": 99.46}, "sites": [["Bi", "4g", 0, 0.2993, 0], ["Ge", "4i", 0.2295, 0, 0.4333], ["O", "2c", 0, 0, 0.5], ["O", "4i", 0.3816, 0, 0.7512], ["O", "8j", 0.2614, 0.1588, 0.2493]], "relaxed_in": "r²SCAN", "starting_structure": "a calculated one, made by putting other elements into a structure from the Materials Project or the Crystallography Open Database and relaxing it with the learned potential PET-OMat"}, "values": {"band_gap_eV": 3.16, "gap_type": "direct", "valence_top_at": "zone-boundary point k = (0, 0, 0.5)", "conduction_bottom_at": "zone-boundary point k = (0, 0, 0.5)", "least_direct_gap_eV": 3.16, "band_gap_with_spin_orbit_eV": 2.77, "least_direct_gap_with_spin_orbit_eV": 2.77}, "ground_state": {"method": "r²SCAN", "program": "dft", "energy_above_hull_meV_per_atom": 48, "band_gap_eV": 2.43, "band_gap_with_spin_orbit_eV": 2.06, "magnetic_order": "none"}, "notes_on_the_results": {"notes": ["The valence bands are as high at a point near k = (0.14, 0, 0.38), to within 0.01 eV.", "The remaining notes are on the crystal's structure and ground state.", "Learned potentials relaxed some other structures of this formula and put them higher, and DFT didn't calculate them, so one may still be lower."]}, "run_times": {"this_property": ["HSE06 single point with band energies, 2 runs (11 atoms, bands at 3 k-points): 34 s (75 k-points) and 42 s (24 k-points) on 16 vCPUs (AMD EPYC).", "HSE06+SOC single point with band energies (11 atoms, 24 k-points, bands at 3 k-points): 91 s on 16 vCPUs (AMD EPYC).", "Together these used 45 vCPU-minutes."]}}